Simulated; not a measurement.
{"formula": "Sr3Sc2Bi4", "space_group": "C2/m", "property": "Seebeck coefficient against doping and temperature", "of": {"carriers": "holes"}, "method": {"name": "Boltzmann equation at a constant relaxation time, on r²SCAN's bands with spin–orbit coupling and without rVV10", "program": "The DFT code and BoltzTraP2 26.3.1", "known_error": "In our tests on 18 doped crystals with gaps under 1 eV in r²SCAN, it missed 76 measured coefficients by 24 μV/K in the median, and nine in ten by under 100. Our checks add no k-points between the lines that a note describes, so a value can occasionally be off by several times what they show, above all where many bands cross near an edge, as in a supercell."}, "notes": ["The undoped values hang on the gap, and the coefficient above all on the assumption that electrons and holes have the same relaxation time.", "Each mass is that of one parabolic band with as many holes and the same conductivity or Seebeck coefficient. Those are of the holes alone, and count the undoped crystal's own among them.", "The values without an axis are for grains of all orientations side by side. In so low a symmetry the axes are the conductivity's principal ones, which are found anew at each doping and temperature.", "While one sign of carrier conducts, the coefficient depends on how the relaxation time changes with energy, and not on its length. The second set of values has scattering in proportion to the density of states, which in doped crystals missed measurements by more, nearly always falling short, and sometimes had the wrong sign.", "The highest power factor is sought among the dopings of 10¹⁷ to 10²¹ per cm³ that give the coefficient the carriers' own sign, and leave the Fermi level within 0.5 eV of the gap.", "Doping only moves the Fermi level in the static crystal's bands, which is crude at 10²¹ per cm³. Phonon drag and polarons are left out, and whether the crystal can be so doped or so heated isn't calculated.", "The remaining notes are on the crystal's structure and ground state.", "The ground state's two gaps alone don't show whether spin–orbit coupling has inverted the bands.", "Without spin–orbit coupling, the gap in r²SCAN+rVV10 of a compound of Pb, Bi or Po can be far wider than the real one, as it is in PbTe and Bi₂Te₃.", "With spin–orbit coupling a gap in r²SCAN+rVV10 is usually too narrow, unless the bands are inverted, so it needn't be nearer the real one than the gap without."], "caution": "Some of these results are doubtful; see the notes after them.", "structure": {"cell": {"a": 15.142, "b": 4.785, "c": 10.553, "beta": 124.25}, "sites": [["Sr", "2a", 0, 0, 0], ["Sr", "4i", 0.3657, 0, 0.2636], ["Sc", "4i", 0.3212, 0, 0.6505], ["Bi", "4i", 0.0877, 0, 0.4037], ["Bi", "4i", 0.3224, 0, 0.916]], "relaxed_in": "r²SCAN+rVV10", "starting_structure": "a calculated one from the Alexandria database"}, "values": {"net_doping_per_cm3": [1e+18, 1e+19, 1e+20, 1e+21], "seebeck_coefficient_microvolt_per_K": {"300 K": [341, 319, 146, 33], "600 K": [149, 174, 202, 69], "900 K": [115, 120, 152, 99]}, "seebeck_coefficient_with_scattering_by_density_of_states_microvolt_per_K": {"300 K": [404, 265, 92, 1], "600 K": [226, 222, 155, 18], "900 K": [160, 159, 148, 44]}, "seebeck_coefficient_by_axis_microvolt_per_K": {"best conducting": {"300 K": [362, 322, 149, 24], "600 K": [147, 172, 200, 56], "900 K": [96, 101, 137, 84]}, "second": {"300 K": [392, 321, 150, 51], "600 K": [243, 253, 227, 86], "900 K": [204, 206, 210, 115]}, "third": {"300 K": [168, 298, 117, 30], "600 K": [-1, 35, 149, 104], "900 K": [29, 35, 93, 148]}}, "conductivity_over_relaxation_time_1e18_per_ohm_m_s": {"300 K": [0.045, 0.26, 2.4, 14], "600 K": [0.79, 0.86, 2.1, 13], "900 K": [2.4, 2.5, 3.0, 11]}, "conductivity_over_relaxation_time_by_axis_1e18_per_ohm_m_s": {"best conducting": {"300 K": [0.085, 0.51, 4.7, 27], "600 K": [1.5, 1.7, 4.2, 24], "900 K": [4.7, 4.8, 5.9, 21]}, "second": {"300 K": [0.03, 0.18, 1.7, 13], "600 K": [0.52, 0.59, 1.6, 12], "900 K": [1.7, 1.8, 2.4, 11]}, "third": {"300 K": [0.019, 0.094, 0.8, 1.9], "600 K": [0.3, 0.31, 0.59, 2.4], "900 K": [0.79, 0.79, 0.88, 2.8]}}, "undoped_seebeck_coefficient_microvolt_per_K": {"300 K": 190, "600 K": 146, "900 K": 114}, "undoped_seebeck_coefficient_with_scattering_by_density_of_states_microvolt_per_K": {"300 K": 411, "600 K": 226, "900 K": 160}, "undoped_seebeck_coefficient_by_axis_microvolt_per_K": {"best conducting": {"300 K": 229, "600 K": 144, "900 K": 95}, "second": {"300 K": 228, "600 K": 241, "900 K": 204}, "third": {"300 K": 6, "600 K": -5, "900 K": 28}}, "undoped_conductivity_over_relaxation_time_1e18_per_ohm_m_s": {"300 K": 0.032, "600 K": 0.78, "900 K": 2.4}, "undoped_conductivity_over_relaxation_time_by_axis_1e18_per_ohm_m_s": {"best conducting": {"300 K": 0.06, "600 K": 1.5, "900 K": 4.7}, "second": {"300 K": 0.021, "600 K": 0.52, "900 K": 1.7}, "third": {"300 K": 0.017, "600 K": 0.3, "900 K": 0.79}}, "undoped_carriers_of_each_sign_per_cm3": {"300 K": 8.9e+17, "600 K": 2.9e+19, "900 K": 1.2e+20}, "fermi_level_below_the_valence_band_top_eV": {"300 K": [-0.08, -0.03, 0.05, 0.22], "600 K": [-0.07, -0.06, 0.01, 0.21], "900 K": [-0.05, -0.04, -0.01, 0.18]}, "conductivity_mass_in_electron_masses": {"300 K": [1.1, 1.1, 1.2, 2.0], "600 K": [1.4, 1.4, 1.4, 2.2], "900 K": [1.8, 1.8, 1.8, 2.5]}, "seebeck_mass_in_electron_masses": {"300 K": [1.2, 1.2, 1.3, 1.1], "600 K": [1.3, 1.3, 1.3, 1.2], "900 K": [1.3, 1.3, 1.3, 1.2]}, "highest_power_factor_over_relaxation_time_1e10_W_per_m_K2_s": {"300 K": 5.1, "600 K": 10, "900 K": 13}, "doping_at_that_power_factor_per_cm3": {"300 K": 1e+20, "600 K": 2e+20, "900 K": 5e+20}, "seebeck_coefficient_at_that_power_factor_microvolt_per_K": {"300 K": 141, "600 K": 152, "900 K": 136}, "gap_of_these_bands_eV": 0.24}, "ground_state": {"method": "r²SCAN+rVV10", "program": "dft", "energy_above_hull_meV_per_atom": 75, "magnetic_order": "none"}, "notes_on_the_results": {"notes": ["The undoped crystal's own electrons and holes change the coefficient by 10 μV/K or more up to 10¹⁸ per cm³ at 300 K, up to 10²⁰ at 600 K and up to 10²⁰ at 900 K, and the second set's often at heavier doping and lower temperature too. Those values hang on the gap, and on giving electrons and holes the same relaxation time. r²SCAN usually makes a gap too narrow.", "The bands have a gap of 0.24 eV, against a gap of 0.55 eV without spin–orbit coupling.", "Within 0.3 eV of their top, the valence bands have maxima at the zone-boundary point k = (0, 0, 0.5) (one valley). Here k is in the reciprocal axes of the conventional cell. Valleys with a barrier of under 15 meV between them count as one. Where two bands cross, the interpolation can make the crossing look like a valley.", "The sums count the calculated bands' states within 1.2 eV of the band edges, with BoltzTraP2's limit on the Fermi function's argument (fd._FD_XMAX) set to 60. For the second set, our script finds the mean squared velocity at each energy in bins of 0.005 meV, on up to eight randomly shifted k-meshes.", "BoltzTraP2 interpolated the bands from 1,951 k-points that symmetry leaves distinct, and misses further points near the edges by about 1 meV. The crystal's lattice planes lie up to 8.7 Å apart, so each k-point near a band edge was put on a line of 16 across the zone, at right angles to those planes. As a check, the sums were repeated with lines of half as many, and with a Fourier series that is smoother from one line to the next, and on a coarser mesh of the interpolated bands, each time with other random shifts. That changes the given tables of Seebeck coefficients and conductivities by 1% or less, with a coefficient's size taken as at least 86 μV/K and at most 500."]}, "run_times": {"this_property": ["r²SCAN single point, 2 runs (9 atoms): 9 s (36 k-points) and 17 s (135 k-points) on 4 vCPUs (AMD EPYC).", "r²SCAN single point with band energies (9 atoms, 81 k-points, bands at 140 k-points): 12 s on 16 vCPUs (AMD EPYC).", "r²SCAN single point with band energies, 2 runs (9 atoms, 81 k-points): 16 s (bands at 15 k-points) and 21 s (bands at 45 k-points) on 4 vCPUs (AMD EPYC).", "r²SCAN+SOC single point with band energies, 2 runs (9 atoms, 60 k-points): 14 s (bands at 40 k-points) and 76 s (bands at 166 k-points) on 16 vCPUs.", "r²SCAN+SOC single point with band energies, 8 runs (9 atoms, 60 k-points): from 56 s to 6.9 min (both of those: bands at 224 k-points) on 16 vCPUs (Intel Xeon), summing to 27 min.", "BoltzTraP2, band interpolation and Boltzmann transport, 4 runs (9 atoms, 10 bands): from 10 s (979 irreducible k-points) to 46 s (1,951 irreducible k-points) on 4 vCPUs (AMD EPYC), summing to 1.8 min.", "BoltzTraP2, band interpolation and search for valleys (9 atoms, 10 bands, 166 irreducible k-points): 4 s on 4 vCPUs (Intel Xeon).", "Together these used 7.8 vCPU-hours."]}}